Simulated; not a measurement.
{"formula": "Ba2US6", "space_group": "P4_2/nmc", "property": "vacancy", "of": {"defect": "U vacancy", "charge": 0}, "method": {"name": "r²SCAN+rVV10 supercell, relaxed in a fixed cell", "program": "dft", "known_error": "In 25 pure metals the vacancy's energy was 0.3 eV from the measured one on average and up to 1.1 eV off, and five vacancies other than O's in compounds with a gap were 0.2 to 1.1 eV too low; no alloy or metallic compound was checked, and of magnetic compounds only two oxides, whose O vacancies were 0.3 and 0.9 eV too high."}, "notes": ["Only the neutral defect was calculated, though in a crystal with a gap a charged one may cost less.", "The values leave out spin–orbit coupling.", "The remaining notes are on the crystal's structure and ground state.", "A partly filled 5f shell has several states in r²SCAN, and a calculation can end in one that is up to 0.1 eV per atom above the lowest, with another gap and another ranking of the magnetic orders.", "The ground state's moments on uranium are the spins alone, without the orbital moments that spin–orbit coupling brings. The real moments on uranium, and their order, may be quite different, or they may vanish.", "r²SCAN puts the filled 5f levels of uranium too high and the empty ones too low, so the real gap may be much wider than r²SCAN's.", "With spin–orbit coupling a gap in r²SCAN+rVV10 is usually too narrow, so it needn't be nearer the real one than the gap without.", "r²SCAN+rVV10 can choose the wrong magnetic order, or give one to a crystal that really has none."], "caution": "Some of these results are doubtful; see the notes after them.", "structure": {"origin_choice": 2, "cell": {"a": 5.444, "c": 15.74}, "sites": [["Ba", "4c", 0.75, 0.25, 0.116], ["U", "2a", 0.75, 0.25, 0.75], ["S", "4d", 0.25, 0.25, 0.2274], ["S", "8g", 0.25, 0.559, 0.4166]], "relaxed_in": "r²SCAN+rVV10", "starting_structure": "a measured one from the Crystallography Open Database"}, "values": {"formation_energy_with_its_atom_put_in_its_element_eV": null, "element_as": null, "change_of_net_moment_muB": null}, "ground_state": {"method": "r²SCAN+rVV10", "program": "dft", "energy_above_hull_meV_per_atom": 0, "magnetic_order": "ferromagnetic", "kind_of_order_is_decided_in_this_method": false}, "notes_on_the_results": {"notes": ["Those differ slightly, which adds to the error of any difference between the runs, and can by itself fail a check.", "Its energy isn't settled. It changes the moments of atoms over 5.1 Å away by up to 0.7 μB, so the supercell has left the crystal's magnetic state. In a supercell of 72 atoms that repeats every 10.9 Å, the calculation gave 6.58 eV for the vacancy, against α-U (space group Cmcm). The vacancy is set against the supercell relaxed without it, which lies 0.15 eV under the undistorted crystal. The cell's net moment changed by −6.00 μB. A lone vacancy's energy in this crystal may be very different, so nothing here counts as a value. A learned potential (PET-OMat) gave DFT its first guess. Ten further starting structures for DFT had a new bond or two between the vacancy's anions, or one anion moved into the empty site. One of the first kind gave the lowest form, though those anions moved apart again. Its lead over the other forms may include the crystal's own gain.", "The remaining notes are on the crystal's structure and ground state.", "The magnetic order is undecided, since the lowest states are too close to rank with confidence.", "A distortion to a lower symmetry strains the crystal by up to 0.5% and shifts atoms by up to 0.02 Å, which is averaged out in the structure that is given."]}, "run_times": {"this_property": ["The learned potential PET-OMat, relaxations of a supercell with a vacancy (71 atoms, 1 defect position): 38 s on 16 vCPUs (AMD EPYC).", "r²SCAN+rVV10 relaxation in a fixed cell, 13 runs (12 k-points, spin-polarised): from 2.9 min (71 atoms, 6 steps) to 46 min (71 atoms, 27 steps) on 16 vCPUs, summing to 2.7 h.", "r²SCAN+rVV10 single point, 2 runs (71 atoms, spin-polarised): 8.1 min (12 k-points) and 15 min (24 k-points) on 16 vCPUs (AMD EPYC).", "r²SCAN+rVV10 single point, 10 runs (spin-polarised): from 7 s (18 atoms, 48 k-points) to 17 min (71 atoms, 24 k-points) on 16 vCPUs, summing to 51 min.", "r²SCAN+rVV10 relaxation in a fixed cell (71 atoms, 12 k-points, spin-polarised, 15 steps): 50 min on 16 vCPUs (AMD EPYC).", "Together these used 76 vCPU-hours.", "Its runs, timed or not, include those on the perfect crystal, but not any shared ones behind its element's energy."]}}